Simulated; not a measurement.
{"formula": "CdZnTeSe", "space_group": "R3m", "property": "spin–orbit splittings at the band edges", "method": {"name": "r²SCAN with spin–orbit coupling", "program": "dft", "known_error": "In our tests on 11 semiconductors with no atom heavier than tellurium, r²SCAN's split-off energies were typically 5% under the measured ones (in Carrier and Wei, arXiv:cond-mat/0403409), while its gaps are usually too narrow, and its spin splittings have had only one test against measurement (Sakano et al., arXiv:1205.3005)."}, "notes": ["The bands, and so the gap, were made self-consistent with spin–orbit coupling, with no atom moved.", "The remaining notes are on the crystal's structure and ground state.", "Without spin–orbit coupling, a narrow gap in r²SCAN+rVV10 of a compound of Sb, Te, Hg or Tl can be too wide as well as too narrow.", "With spin–orbit coupling a gap in r²SCAN+rVV10 is usually too narrow, so it needn't be nearer the real one than the gap without."], "structure": {"cell": {"a": 4.308, "c": 21.079}, "sites": [["Cd", "3a", 0, 0, 0], ["Zn", "3a", 0, 0, 0.4918], ["Te", "3a", 0, 0, 0.8666], ["Se", "3a", 0, 0, 0.3761]], "relaxed_in": "r²SCAN+rVV10", "starting_structure": "a calculated one from the Alexandria database"}, "values": {"r²SCAN_gap_without_the_coupling_eV": 1.22, "r²SCAN_gap_with_the_coupling_eV": 0.99, "valence_top_at": "Γ", "conduction_bottom_at": "Γ", "valence_split_off_energy_eV": 0.67, "valence_spin_splitting_meV": 0, "valence_spin_splitting_coefficient_α_eV_Å": "under 0.05", "conduction_spin_splitting_meV": 0, "conduction_spin_splitting_coefficient_α_eV_Å": 0.06}, "ground_state": {"method": "r²SCAN+rVV10", "program": "dft", "energy_above_hull_meV_per_atom": 32, "magnetic_order": "none"}, "notes_on_the_results": {"notes": ["Without the coupling, the valence edge at Γ has three levels within 164 meV. With it, the second pair of levels there lies 146 meV lower than the first, and the third 753 meV lower. That fits one threefold level which the crystal field has split, with a split-off energy of 666 meV, though the levels' orbitals weren't examined.", "Without the coupling, the conduction edge isn't a threefold level that lies clear of the other bands, so it gets no split-off energy.", "Spins at the valence edge: the band's two branches lie within 1 meV of each other. Near Γ they have no splitting that is linear in k, or one with a coefficient under 0.05 eV Å.", "Spins at the conduction edge: the band's two branches lie within 1 meV of each other. Near Γ they part by 2αk, with a linear coefficient α of 0.06 eV Å across [0 0 1] and next to nothing along it. The spins circle round the point at right angles to k, in Rashba's pattern. Their component along any one axis makes up at most 50% of their squared length, with each direction of k weighted by its splitting squared."]}, "run_times": {"this_property": ["r²SCAN single point, 2 runs (4 atoms): 3 s (108 k-points) and 6 s (392 k-points) on 4 vCPUs (AMD EPYC).", "r²SCAN single point with band energies, 2 runs (4 atoms, 108 k-points): 4 s (bands at 3 k-points) and 6 s (bands at 68 k-points) on 4 vCPUs (AMD EPYC).", "r²SCAN+SOC single point with band energies (4 atoms, 108 k-points, with a search for the band edges): 21 s on 16 vCPUs (Intel Xeon).", "Together these used 6.9 vCPU-minutes."]}}